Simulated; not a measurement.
{"formula": "NaIn2PuBr6", "space_group": "R3", "property": "electric field gradients and quadrupole couplings", "method": {"name": "r²SCAN+U (U = 1 eV on Pu)", "program": "dft", "known_error": "In our tests on 74 crystals, none a known magnet or with a U, 83 quadrupole couplings lay typically 10% from the measured ones, but small ones can be far off, and in four salts with nearly degenerate d orbitals Fe's Mössbauer splittings were mostly 1.6 to 3 times too large."}, "notes": ["The gradients are for atoms at rest. Vzz is the tensor's principal value of largest size. A coupling is the size of eQVzz/h, for the isotope's tabulated quadrupole moment Q (Stone, IAEA, INDC(NDS)-0833, 2021). A site's number counts its element's sites in the structure's order.", "Spin–orbit coupling is left out, which can move the gradients at and beside In and Pu. In our tests it moved some heavy elements' by next to nothing, and Bi's in Bi₂Se₃ by over half.", "The remaining notes are on the crystal's structure and ground state.", "r²SCAN+U can choose the wrong magnetic order, or give one to a crystal that really has none."], "caution": "Some of these results are doubtful; see the notes after them.", "structure": {"cell": {"a": 7.975, "c": 19.555}, "sites": [["Na", "3a", 0, 0, 0], ["In", "3a", 0, 0, 0.2144], ["In", "3a", 0, 0, 0.719], ["Pu", "3a", 0, 0, 0.5046], ["Br", "9b", 0.0084, 0.4182, 0.7621], ["Br", "9b", 0.0241, 0.6066, 0.2634]], "relaxed_in": "r²SCAN+U (U = 1 eV on Pu)", "starting_structure": "a calculated one from the Alexandria database"}, "values": {"sites": {"Na": {"Vzz_1e21_V_per_m2": 0.166, "asymmetry": 0.31, "isotope": "23Na", "quadrupole_coupling_size_MHz": 0.417, "highest_NQR_line_MHz": 0.212}, "In1": {"Vzz_1e21_V_per_m2": -0.197, "asymmetry": 0.62, "isotope": "115In", "quadrupole_coupling_size_MHz": 3.68, "highest_NQR_line_MHz": 0.593}, "In2": {"Vzz_1e21_V_per_m2": -0.75, "asymmetry": 0.19, "isotope": "115In", "quadrupole_coupling_size_MHz": 14.1, "highest_NQR_line_MHz": 2.34}, "Pu": {"Vzz_1e21_V_per_m2": null}, "Br1": {"Vzz_1e21_V_per_m2": 6.73, "asymmetry": 0.84, "isotope": "79Br", "quadrupole_coupling_size_MHz": 50.2, "highest_NQR_line_MHz": 27.9}, "Br2": {"Vzz_1e21_V_per_m2": 6.41, "asymmetry": 0.92, "isotope": "79Br", "quadrupole_coupling_size_MHz": 47.8, "highest_NQR_line_MHz": 27.0}}}, "ground_state": {"method": "r²SCAN+U", "program": "dft", "energy_above_hull_meV_per_atom": 13, "magnetic_order": "ferromagnetic", "kind_of_order_is_decided_in_this_method": false}, "notes_on_the_results": {"notes": ["In 10²¹ V/m², Vzz comes out as +5.5 (asymmetry 0.14) at Pu. That isn't given as a value, since the f shell may be partly filled, and this calculation can't be relied on for which of its orbitals are filled.", "By Löwdin's projections, Br1's p orbital along the axis of Vzz holds 1.77 electrons, and the two across it 1.82 each on average; Br2's p orbital along the axis of Vzz holds 1.77 electrons, and the two across it 1.82 each on average. These counts move charge from anions to cations, so they compare only between sites with like neighbours, and to about 0.03 electron. In our tests an imbalance of under 0.2 electron followed the gradient poorly.", "The gradients are those of the magnetic state, whose order, uneven filling of the orbitals or slight distortion can give a site a gradient or an asymmetry that the structure's symmetry forbids. Where it makes a site's atoms differ, the largest is given. Vzz runs from −5.25 to +6.73 at Br1 and from ±5.39 to 6.41 at Br2. An NQR line leaves out the hyperfine field of that order, which would split it.", "Where the asymmetry is near 1, Vzz's sign and axis say little.", "The remaining notes are on the crystal's structure and ground state.", "The ground state's moments on plutonium are the spins alone, without the orbital moments that spin–orbit coupling brings. The real moments on plutonium, and their order, may be quite different, or they may vanish.", "The magnetic order is undecided, since the lowest states are too close to rank with confidence. The spins lie 8.0 Å or more apart and hardly couple, so they would be paramagnetic at all but the lowest temperatures.", "An order of the f orbitals strains the crystal by up to 0.2% and shifts atoms by up to 0.02 Å, which is averaged out in the structure that is given.", "The electrons with a U may settle in several states, and this is the lowest that a search found in this cell."]}, "run_times": {"this_property": ["r²SCAN+U single point with electric field gradients (10 atoms, 144 k-points, spin-polarised): 79 s on 16 vCPUs (Intel Xeon).", "r²SCAN+U single point (10 atoms, 144 k-points, spin-polarised): 1.7 min on 16 vCPUs (Intel Xeon).", "Together these used 48 vCPU-minutes."]}}